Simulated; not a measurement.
{"material": "amorphous SiO₂/largely crystalline HfO₂ with an oxide layer of 50% Mg and 50% Sr", "family": "dipole layers between amorphous silica and largely crystalline hafnia", "design": {"dopant": "Mg", "codopant": "Sr", "share": 50}, "added_cations_1e14_per_cm2": {"Mg": 3.63, "Sr": 3.63}, "method": "Learned potentials made this structure. NEP89 quenched the two films, and PET-MAD relaxed them, and then, with every mass set to 25 u, melted the middle of the stack at 5000 K, held it at 3200 K for 4.5 ps, cooled it to 1400 K in 9 ps and then to 100 K, and relaxed it. r²SCAN at 500 eV (PAW, Γ point, dipole correction) then relaxed it for up to 12 steps, towards 0.12 eV/Å. Atoms tagged 0 stayed where the potentials put them, and those tagged 2 moved as one body. The undoped stacks' and crystalline oxides' values were calculated beforehand in the DFT code, with the same PAW files. A threshold shift is the vacuum step of a blank, which is the same stack with a layer of HfO₂, less this stack's.", "check_against_measurements": "This method missed its check: for six elements, differences between mean shifts were 0.32 V off, where 0.25 was allowed and predicting no change gives 0.44. That supports a large change's direction, and not its size. The other quantities are unchecked. Measured with Sr alone, in other stacks: the most negative of five caps of unknown dose (Kirsch et al., Applied Physics Letters, 2008), whose shifts were 0.25 to 0.6 V in size (Sivasubramani et al., VLSI Symposium 2007).", "limits": "There is no silicon channel, gate metal or fixed charge, and the layer was put at the interface by hand. The potentials have no explicit long-range electrostatics. PET-MAD's energies favour large dipoles more than r²SCAN's do, so it probably exaggerates differences between layers. The slab's free faces can set its gap. The melt's height is fixed by an assumed volume for each oxide, which the added thickness mostly repeats.", "note": "This is one small glass. Its step scatters from glass to glass by 0.6 to 1.2 V, depending on the layer, so only the mean of many is a prediction. A state's shares are as the DFT code divides it among the atoms, and another division would give other shares.", "zero_of_the_shifts": "The blank only adds HfO₂ to HfO₂, which should shift nothing, yet its vacuum step lies 0.26 ± 0.05 V from that of the stack with no layer, for an unknown cause. So the zero of these shifts is unsure by about that much, and those from the blank were mostly more negative than the measured ones.", "threshold_shift_of_all_cells_V": {"mean": -0.717, "standard_error": 0.08, "cells": 128, "mean_from_the_stack_with_no_layer": -0.452}, "r2SCAN": {"vacuum_step_hafnia_less_silica_eV": 0.564, "slab_gap_eV": 3.19, "highest_filled_state_shares": {"O": 0.95, "Si": 0.0, "Hf": 0.05, "Mg": 0.0, "Sr": 0.0}, "lowest_empty_state_shares": {"O": 0.69, "Si": 0.23, "Hf": 0.0, "Mg": 0.01, "Sr": 0.07}, "threshold_shift_V": -1.515, "largest_force_left_eV_per_angstrom": 0.098, "dopants": {"Mg": {"effective_coordination_number": 3.63, "oxygen_bond_angstrom": 1.97, "share_of_its_oxygens_on_Si": 0.75, "share_of_its_oxygens_on_Hf": 0.25}, "Sr": {"effective_coordination_number": 4.6, "oxygen_bond_angstrom": 2.511, "share_of_its_oxygens_on_Si": 0.6, "share_of_its_oxygens_on_Hf": 0.4}}, "Si_O_Si_bridges": 41, "oxygens_on_one_Si": 14, "O_O_bonds": 0}, "structure_from_the_learned_potentials": {"cell_angstrom": [10.5, 10.5, 29.0], "elements": "O O O O Si O O Si O O O Si O O Si O O Si O O O O O O O O O O Si O Si O Si O O Si O Si O O O O Si O Si O O Si O O Si Si Si O O Si O O O O O Si Si O Si Si O Si Si Si O O O O O O O O O O Hf Hf Hf Hf Hf O Hf O O Hf Hf O O O O O O O O Hf O O O Hf Hf O Hf O O Hf Hf O Hf O O Hf O O O O O O Hf O O Hf Hf Hf O O Hf Hf Hf O Hf O O O O O O O O O O O O Mg O O Mg O Sr Sr O Sr Sr O Mg Mg", "tags": "0100001010110000100011001011011001110111011010101010100011111110001101102121212122212111221212222211221212211112222121111221121121112222111112211111111111111111", "positions_angstrom": [[1.927, 1.31, 7.829], [6.927, 1.566, 14.134], [3.949, 4.829, 6.057], [0.362, 1.265, 5.708], [1.901, 1.433, 6.196], [4.692, 8.739, 5.573], [6.364, 6.797, 12.338], [2.369, 4.428, 6.187], [0.702, 2.381, 10.084], [0.579, 6.617, 7.631], [10.487, 9.537, 11.935], [7.254, 6.309, 11.119], [9.398, 4.539, 7.408], [5.057, 4.369, 8.258], [8.849, 8.543, 6.253], [2.846, 0.21, 5.681], [6.467, 9.54, 14.822], [0.757, 1.27, 8.945], [10.086, 7.746, 5.532], [2.122, 8.178, 6.052], [7.934, 9.887, 12.738], [0.736, 6.179, 12.104], [7.41, 8.107, 5.62], [7.438, 3.297, 8.634], [5.487, 2.72, 10.321], [5.612, 6.641, 6.867], [4.871, 8.131, 9.882], [2.093, 8.074, 10.937], [5.364, 5.053, 6.827], [10.255, 3.77, 12.02], [2.96, 1.338, 12.859], [6.166, 9.104, 7.691], [8.04, 3.655, 7.157], [3.781, 2.4, 13.718], [0.113, 5.122, 9.742], [8.79, 8.367, 9.431], [9.86, 1.13, 8.14], [7.538, 0.081, 14.23], [5.891, 0.708, 11.787], [1.349, 1.749, 12.648], [2.357, 2.89, 5.634], [8.55, 9.822, 10.146], [3.844, 6.498, 15.994], [6.804, 4.389, 6.346], [0.221, 2.274, 11.661], [1.598, 4.3, 7.643], [2.607, 7.547, 13.501], [5.981, 8.136, 6.384], [9.321, 1.392, 11.684], [1.528, 5.65, 5.433], [4.91, 1.177, 10.643], [9.491, 1.085, 6.553], [6.132, 3.854, 9.41], [8.904, 10.156, 6.102], [3.611, 9.394, 7.879], [0.962, 7.053, 6.114], [4.926, 6.329, 14.8], [10.284, 7.952, 9.907], [7.656, 7.378, 9.97], [1.05, 10.306, 9.676], [6.422, 5.142, 10.306], [9.039, 10.275, 11.659], [2.207, 6.875, 12.158], [8.875, 8.168, 7.827], [4.966, 9.235, 8.77], [0.256, 5.11, 8.146], [3.373, 5.864, 11.658], [10.204, 5.228, 11.342], [3.306, 9.262, 6.28], [0.798, 9.012, 10.616], [5.067, 0.278, 9.321], [8.444, 2.309, 6.333], [2.533, 6.555, 23.505], [0.301, 3.105, 16.606], [2.529, 1.306, 23.508], [2.042, 2.769, 19.012], [6.031, 8.995, 23.564], [5.662, 2.329, 19.088], [4.278, 1.345, 21.554], [3.769, 0.374, 17.464], [9.532, 5.184, 22.034], [4.281, 2.598, 23.138], [0.782, 7.847, 23.136], [9.481, 3.908, 17.925], [7.78, 7.848, 23.135], [9.674, 2.7, 19.578], [0.638, 6.568, 19.461], [7.564, 3.794, 18.777], [7.78, 1.348, 21.553], [0.781, 2.597, 23.136], [0.664, 1.377, 19.517], [2.532, 8.995, 23.567], [9.017, 0.213, 14.876], [0.783, 4.069, 21.748], [0.777, 1.346, 21.552], [2.532, 3.746, 23.565], [9.53, 6.552, 23.506], [7.778, 6.597, 21.551], [3.85, 8.507, 18.718], [2.272, 9.384, 17.597], [6.029, 6.554, 23.506], [9.531, 3.743, 23.559], [0.657, 5.174, 18.01], [2.534, 10.434, 22.039], [9.712, 10.482, 16.659], [6.031, 1.305, 23.508], [6.031, 5.184, 22.035], [4.651, 6.03, 17.468], [9.232, 7.565, 19.551], [8.024, 9.11, 19.352], [5.641, 4.056, 17.903], [7.781, 9.32, 21.748], [6.031, 10.434, 22.038], [9.532, 8.992, 23.559], [6.032, 3.746, 23.562], [7.708, 1.8, 19.39], [4.279, 6.595, 21.549], [9.4, 0.083, 19.932], [9.537, 5.186, 19.93], [3.877, 3.181, 17.47], [6.295, 3.771, 16.141], [4.281, 4.068, 21.748], [4.281, 7.846, 23.136], [6.536, 7.711, 19.068], [2.468, 0.264, 19.914], [7.782, 2.598, 23.136], [3.776, 1.603, 18.969], [7.795, 6.043, 19.261], [4.281, 9.318, 21.749], [5.868, 5.326, 19.806], [1.987, 3.958, 17.156], [4.365, 6.825, 19.414], [9.533, 10.433, 22.036], [0.785, 9.32, 21.749], [2.532, 5.183, 22.036], [7.781, 4.07, 21.747], [8.314, 9.31, 17.424], [2.604, 5.84, 19.833], [1.141, 8.205, 18.636], [8.558, 1.529, 17.592], [8.362, 5.624, 17.364], [9.531, 1.301, 23.508], [0.78, 6.594, 21.551], [3.075, 10.339, 13.444], [8.69, 5.712, 11.619], [6.157, 4.053, 13.242], [2.644, 5.407, 15.953], [6.693, 2.396, 12.414], [6.553, 0.008, 19.726], [0.931, 9.401, 15.978], [4.884, 5.488, 12.942], [0.841, 0.455, 17.816], [5.643, 9.31, 17.066], [3.45, 6.424, 9.388], [3.41, 1.309, 11.222], [5.155, 8.98, 12.775], [7.269, 5.534, 14.879], [3.379, 8.092, 16.135], [5.435, 2.799, 14.668], [2.152, 9.038, 14.55]]}, "structure_after_r2SCAN": {"cell_angstrom": [10.5, 10.5, 29.0], "elements": "O O O O Si O O Si O O O Si O O Si O O Si O O O O O O O O O O Si O Si O Si O O Si O Si O O O O Si O Si O O Si O O Si Si Si O O Si O O O O O Si Si O Si Si O Si Si Si O O O O O O O O O O Hf Hf Hf Hf Hf O Hf O O Hf Hf O O O O O O O O Hf O O O Hf Hf O Hf O O Hf Hf O Hf O O Hf O O O O O O Hf O O Hf Hf Hf O O Hf Hf Hf O Hf O O O O O O O O O O O O Mg O O Mg O Sr Sr O Sr Sr O Mg Mg", "tags": "0100001010110000100011001011011001110111011010101010100011111110001101102121212122212111221212222211221212211112222121111221121121112222111112211111111111111111", "positions_angstrom": [[1.927, 1.31, 7.829], [6.917, 1.516, 14.178], [3.949, 4.829, 6.057], [0.362, 1.265, 5.708], [1.901, 1.433, 6.196], [4.692, 8.739, 5.573], [6.386, 6.792, 12.318], [2.369, 4.428, 6.187], [0.745, 2.371, 10.091], [0.579, 6.617, 7.631], [10.508, 9.517, 11.921], [7.267, 6.289, 11.106], [9.398, 4.539, 7.408], [5.057, 4.369, 8.258], [8.849, 8.543, 6.253], [2.846, 0.21, 5.681], [6.601, 9.473, 14.874], [0.757, 1.27, 8.945], [10.086, 7.746, 5.532], [2.122, 8.178, 6.052], [7.969, 9.892, 12.753], [0.736, 6.194, 12.098], [7.41, 8.107, 5.62], [7.438, 3.297, 8.634], [5.472, 2.713, 10.299], [5.612, 6.641, 6.867], [4.88, 8.099, 9.846], [2.109, 8.063, 10.926], [5.364, 5.053, 6.827], [10.314, 3.764, 12.022], [3.012, 1.346, 12.887], [6.166, 9.104, 7.691], [8.04, 3.655, 7.157], [3.825, 2.417, 13.74], [0.134, 5.11, 9.738], [8.802, 8.361, 9.434], [9.86, 1.13, 8.14], [7.614, 0.066, 14.272], [5.941, 0.702, 11.778], [1.393, 1.738, 12.667], [2.357, 2.89, 5.634], [8.554, 9.807, 10.157], [3.95, 6.546, 16.004], [6.804, 4.389, 6.346], [0.271, 2.262, 11.676], [1.598, 4.3, 7.643], [2.612, 7.556, 13.501], [5.981, 8.136, 6.384], [9.374, 1.38, 11.674], [1.528, 5.65, 5.433], [4.934, 1.167, 10.657], [9.491, 1.085, 6.553], [6.129, 3.844, 9.409], [8.904, 10.156, 6.102], [3.611, 9.394, 7.879], [0.962, 7.053, 6.114], [4.994, 6.379, 14.772], [10.302, 7.947, 9.885], [7.678, 7.345, 9.946], [1.053, 10.297, 9.656], [6.416, 5.138, 10.291], [9.066, 10.267, 11.666], [2.219, 6.881, 12.161], [8.875, 8.168, 7.827], [4.966, 9.235, 8.77], [0.256, 5.11, 8.146], [3.374, 5.853, 11.673], [10.225, 5.216, 11.34], [3.306, 9.262, 6.28], [0.816, 9.002, 10.601], [5.069, 0.266, 9.333], [8.444, 2.309, 6.333], [2.666, 6.616, 23.493], [0.423, 3.116, 16.592], [2.662, 1.367, 23.496], [2.166, 2.825, 19.004], [6.164, 9.056, 23.552], [5.791, 2.386, 19.081], [4.411, 1.406, 21.542], [3.895, 0.437, 17.464], [9.665, 5.245, 22.022], [4.414, 2.659, 23.126], [0.915, 7.908, 23.123], [9.586, 3.958, 17.9], [7.913, 7.909, 23.123], [9.804, 2.763, 19.543], [0.768, 6.606, 19.446], [7.685, 3.854, 18.77], [7.913, 1.409, 21.541], [0.914, 2.658, 23.124], [0.788, 1.442, 19.514], [2.665, 9.057, 23.555], [9.106, 0.255, 14.853], [0.916, 4.13, 21.735], [0.91, 1.408, 21.54], [2.664, 3.808, 23.553], [9.663, 6.613, 23.494], [7.911, 6.658, 21.539], [3.972, 8.558, 18.718], [2.384, 9.446, 17.615], [6.162, 6.615, 23.494], [9.664, 3.804, 23.547], [0.777, 5.197, 17.998], [2.666, 10.495, 22.027], [9.838, 10.555, 16.644], [6.164, 1.366, 23.496], [6.164, 5.245, 22.023], [4.785, 6.101, 17.446], [9.373, 7.618, 19.565], [8.182, 9.165, 19.347], [5.762, 4.113, 17.911], [7.914, 9.382, 21.736], [6.164, 10.495, 22.026], [9.665, 9.053, 23.547], [6.165, 3.807, 23.55], [7.832, 1.858, 19.383], [4.412, 6.656, 21.537], [9.533, 0.152, 19.926], [9.66, 5.24, 19.912], [4.008, 3.236, 17.463], [6.399, 3.846, 16.136], [4.414, 4.13, 21.736], [4.414, 7.907, 23.124], [6.679, 7.776, 19.055], [2.595, 0.318, 19.894], [7.914, 2.659, 23.124], [3.906, 1.661, 18.968], [7.925, 6.106, 19.253], [4.414, 9.38, 21.737], [5.991, 5.386, 19.789], [2.093, 3.976, 17.153], [4.486, 6.877, 19.411], [9.666, 10.495, 22.024], [0.918, 9.381, 21.737], [2.664, 5.244, 22.023], [7.914, 4.131, 21.735], [8.489, 9.352, 17.417], [2.737, 5.885, 19.81], [1.251, 8.235, 18.604], [8.656, 1.582, 17.577], [8.471, 5.688, 17.344], [9.664, 1.363, 23.496], [0.913, 6.656, 21.539], [3.148, 10.344, 13.45], [8.7, 5.667, 11.582], [6.201, 4.05, 13.25], [2.758, 5.449, 15.962], [6.72, 2.372, 12.471], [6.688, 0.059, 19.697], [1.032, 9.464, 15.973], [4.907, 5.474, 12.962], [0.958, 0.503, 17.819], [5.77, 9.368, 17.149], [3.489, 6.363, 9.423], [3.446, 1.314, 11.25], [5.229, 8.969, 12.881], [7.34, 5.628, 14.902], [3.479, 8.138, 16.13], [5.48, 2.837, 14.723], [2.255, 9.046, 14.586]]}, "run_times": ["melt and quench of 2 cells with the learned potential PET-MAD, 64 runs (160 atoms): 1,977 to 6,755 s each on 4 vCPUs (AMD EPYC, Intel Xeon).", "r²SCAN relaxation, 128 runs (160 atoms): 87 to 1,146 s each on 16 vCPUs (AMD EPYC, Intel Xeon).", "HSE06 single point, 4 runs (160 atoms): 406 to 487 s each on 16 vCPUs (AMD EPYC)."]}